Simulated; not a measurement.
{"formula": "TlAsS2", "space_group": "P2_1/c", "property": "relaxed structure and ground state", "method": {"name": "MS2", "program": "VASP 6.6.1", "in_general": "The crystal is relaxed with density functional theory in VASP, a plane-wave PAW code, using MS2, a meta-GGA functional, with spin. DFT starts from a learned potential's guess (PET-MAD or PET-OMat) where that lies near the starting structure, and from the starting structure too where the guess goes far. A few collinear magnetic orders are tried wherever a moment survives, and the relaxation keeps the starting symmetry unless such an order lowers it. All this is at 0 K, for perfectly ordered crystals, without zero-point energy, spin–orbit coupling, a Hubbard U or long-range dispersion forces. VASP gives the energies, forces and stresses, and our own optimiser moves the atoms and the cell, with the stress corrected for the finite cutoff. In our tests, runs on one structure settled in states up to 0.17 eV per atom apart, and volumes were up to 8% too small.", "caveats": ["Spin–orbit coupling, which is left out, may narrow this gap. In our tests on 202 insulators with thallium, pooled over methods from PBE and r²SCAN to hybrids and G₀W₀, it took 0.15 eV off the gap in the median, and up to 1.0."]}, "values": {"volume_Å3_per_atom": 26.4, "density_g_per_cm3": 5.4, "formation_energy_eV_per_atom": -0.275, "band_gap_eV": 1.85, "least_direct_gap_eV": 1.97, "magnetic_order": "none"}, "structure": {"cell": {"a": 6.171, "b": 11.384, "c": 12.427, "beta": 104.63}, "sites": [["Tl", "4e", 0.1625, 0.1836, 0.0528], ["Tl", "4e", 0.2694, 0.5571, 0.8981], ["As", "4e", 0.2275, 0.6656, 0.1967], ["As", "4e", 0.4656, 0.0888, 0.8622], ["S", "4e", 0.1915, 0.5589, 0.6508], ["S", "4e", 0.2723, 0.0368, 0.6836], ["S", "4e", 0.282, 0.6854, 0.3754], ["S", "4e", 0.4258, 0.2122, 0.3295]], "relaxed_in": "MS2", "starting_structure": "a measured one from the Crystallography Open Database", "before_relaxation": {"space_group": "P2_1/c", "cell": {"a": 6.114, "b": 11.313, "c": 12.296, "beta": 104.21}, "sites": [["Tl", "4e", 0.1628, 0.1879, 0.0523], ["Tl", "4e", 0.2644, 0.5557, 0.8989], ["As", "4e", 0.227, 0.6649, 0.1948], ["As", "4e", 0.466, 0.0863, 0.8647], ["S", "4e", 0.188, 0.557, 0.651], ["S", "4e", 0.271, 0.039, 0.683], ["S", "4e", 0.285, 0.689, 0.378], ["S", "4e", 0.425, 0.212, 0.333]]}}, "measured": ["Measured at an unlisted temperature: a = 6.114 Å, b = 11.313 Å, c = 12.296 Å and β = 104.21° (Balić-Žunić et al., Neues Jahrbuch für Mineralogie, Abhandlungen 168, 213, 1995; COD 9011731). The relaxed volume is 2.5% larger. In the measured cell, the relaxed fractional coordinates put every atom within 0.06 Å of its measured place."], "notes_on_the_results": {"notes": ["Relaxed TlAsS₂: space group P2_1/c, 32 atoms in the primitive cell, 26.40 Å³ per atom, 5.40 g/cm³", "Neighbours: Tl1 has 6 S at 3.00 to 3.56 Å and 1 As at 3.54 Å [1 more S at 3.75 Å]. Tl2 has 5 S at 2.95 to 3.39 Å and 1 Tl at 3.54 Å [1 more S at 3.70 Å]. As1 has 3 S (1 at 2.17, 1 at 2.31 and 1 at 2.33 Å) [AsS₃ trigonal pyramid]. As2 has 3 S (1 at 2.19, 1 at 2.30 and 1 at 2.32 Å) and 1 Tl at 3.54 Å. S1 and S3 have 1 As at 2.17 to 2.19 Å and 3 Tl at 2.95 to 3.32 Å. S2 has 2 As at 2.32 and 2.33 Å (103° apart) and 3 Tl (2 at 3.25 and 1 at 3.56 Å). S4 has 2 As at 2.30 and 2.31 Å (101° apart) and 2 Tl at 3.39 and 3.43 Å.", "DFT ends in this structure both from the starting structure and from a learned potential's guess.", "Formation energy: −0.275 eV per atom, from hcp Tl (space group P6_3/mmc), grey As (space group R-3m) and orthorhombic S₈ (space group Fddd).", "Magnetism: no moments survive from a start with parallel spins.", "Band gap (MS2): 1.85 eV, indirect, from a point near k = (0.43, 0, −0.5) to Γ. The least direct gap is 1.97 eV, at a point near k = (0.42, 0.11, 0.28). Spin–orbit coupling, which is left out, may narrow this gap. In our tests on 202 insulators with thallium, pooled over methods from PBE and r²SCAN to hybrids and G₀W₀, it took 0.15 eV off the gap in the median, and up to 1.0. Here k is in the reciprocal axes of the conventional cell."]}, "run_times": {"this_calculation": ["The learned potential PET-MAD, first guess at the structure, which DFT may not use (32 atoms): 12 s on 4 vCPUs (Intel Xeon).", "VASP, MS2 single point, 2 runs (32 atoms, 6 k-points, spin-polarised, light settings): 6.6 to 9.3 min each on 16 vCPUs.", "The learned potential PET-OMat, finite-difference Hessian to precondition DFT's relaxation, 3 runs (32 atoms): 14 to 17 s each on 4 vCPUs, summing to 47 s.", "VASP, MS2 relaxation, 2 runs (32 atoms, 6 k-points): 19 min (5 steps) and 36 min (9 steps) on 16 vCPUs (AMD EPYC).", "VASP, MS2 relaxation (32 atoms, 24 k-points, 3 steps): 17 min on 32 vCPUs (AMD EPYC).", "VASP, MS2 single point with band energies (32 atoms, 12 k-points, bands at 107 k-points): 90 min on 16 vCPUs (AMD EPYC).", "Together these used 52 vCPU-hours."]}}